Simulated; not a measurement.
{"formula": "Sr2NpMoO6", "space_group": "P2_1/c", "property": "electric field gradients and quadrupole couplings", "method": {"name": "r²SCAN+U (U = 1 eV on Np and 2.7 eV on Mo)", "program": "dft", "known_error": "In our tests on 74 crystals, none a known magnet or with a U, 83 quadrupole couplings lay typically 10% from the measured ones, but small ones can be far off, and in four salts with nearly degenerate d orbitals Fe's Mössbauer splittings were mostly 1.6 to 3 times too large."}, "notes": ["The gradients are for atoms at rest. Vzz is the tensor's principal value of largest size. A coupling is the size of eQVzz/h, for the isotope's tabulated quadrupole moment Q (Stone, IAEA, INDC(NDS)-0833, 2021). A site's number counts its element's sites in the structure's order.", "Spin–orbit coupling is left out, which can move the gradients at and beside Np. In our tests it moved some heavy elements' by next to nothing, and Bi's in Bi₂Se₃ by over half.", "The gradients are those of the magnetic state, whose order, uneven filling of the orbitals or slight distortion can give a site a gradient or an asymmetry that the structure's symmetry forbids. Where it makes a site's atoms differ, the largest is given. An NQR line leaves out the hyperfine field of that order, which would split it.", "The remaining notes are on the crystal's structure and ground state.", "The ground state's moments on neptunium are the spins alone, without the orbital moments that spin–orbit coupling brings. The real moments on neptunium, and their order, may be quite different, or they may vanish.", "The gap in r²SCAN+U may be too narrow, but a U on Mo or W can also open a gap in a crystal that is really a metal.", "r²SCAN+U can choose the wrong magnetic order, or give one to a crystal that really has none."], "caution": "Some of these results are doubtful; see the notes after them.", "values": {"sites": {"Sr": {"Vzz_1e21_V_per_m2": -4.82, "asymmetry": 0.28, "isotope": "87Sr", "quadrupole_coupling_size_MHz": 35.5, "highest_NQR_line_MHz": 5.88}, "Np": {"Vzz_1e21_V_per_m2": null}, "Mo": {"Vzz_1e21_V_per_m2": -0.51, "asymmetry": 0.83, "isotope": "95Mo", "quadrupole_coupling_size_MHz": 0.272, "highest_NQR_line_MHz": 0.074}, "O1": {"Vzz_1e21_V_per_m2": 2.73, "asymmetry": 0.24, "Vzz_axis": "towards a neighbouring Mo", "isotope": "17O", "quadrupole_coupling_size_MHz": 1.69, "highest_NQR_line_MHz": 0.501}, "O2": {"Vzz_1e21_V_per_m2": 2.53, "asymmetry": 0.72, "Vzz_axis": "towards a neighbouring Mo", "isotope": "17O", "quadrupole_coupling_size_MHz": 1.57, "highest_NQR_line_MHz": 0.434}, "O3": {"Vzz_1e21_V_per_m2": 2.47, "asymmetry": 0.8, "Vzz_axis": "at 12° to its shortest bond (to Mo)", "isotope": "17O", "quadrupole_coupling_size_MHz": 1.53, "highest_NQR_line_MHz": 0.418}}}, "structure": {"cell": {"a": 5.827, "b": 5.926, "c": 10.104, "beta": 125.01}, "sites": [["Sr", "4e", 0.2598, 0.0397, 0.7505], ["Np", "2a", 0, 0, 0], ["Mo", "2d", 0.5, 0, 0.5], ["O", "4e", 0.1671, 0.0272, 0.2516], ["O", "4e", 0.2538, 0.7074, 0.0446], ["O", "4e", 0.3379, 0.211, 0.0445]], "relaxed_in": "r²SCAN+U (U = 1 eV on Np and 2.7 eV on Mo)", "starting_structure": "a calculated one from the Alexandria database"}, "ground_state": {"method": "r²SCAN+U", "program": "dft", "energy_above_hull_meV_per_atom": 33, "magnetic_order": "ferromagnetic"}, "notes_on_the_results": {"notes": ["In 10²¹ V/m², Vzz comes out as +8.66 (asymmetry 0.70) at Np. That isn't given as a value, since the f shell may be partly filled, and this calculation can't be relied on for which of its orbitals are filled.", "By Löwdin's projections, O1's p orbital along the axis of Vzz holds 1.57 electrons, and the two across it 1.67 each on average; O2's p orbital along the axis of Vzz holds 1.57 electrons, and the two across it 1.67 each on average; O3's p orbital along the axis of Vzz holds 1.57 electrons, and the two across it 1.67 each on average. These counts move charge from anions to cations, so they compare only between sites with like neighbours, and to about 0.03 electron. In our tests an imbalance of under 0.2 electron followed the gradient poorly.", "Where the asymmetry is near 1, Vzz's sign and axis say little.", "The remaining notes are on the crystal's structure and ground state.", "The electrons with a U may settle in several states, and this is the lowest that a search found in this cell."]}, "run_times": {"this_property": ["r²SCAN+U single point with electric field gradients (20 atoms, 160 k-points, spin-polarised): 65 s on 16 vCPUs (Intel Xeon).", "r²SCAN+U single point (20 atoms, 160 k-points, spin-polarised): 1.9 min on 16 vCPUs (Intel Xeon).", "Together these used 47 vCPU-minutes."]}}